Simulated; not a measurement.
{"property": "binding of a point defect to a dislocation", "host": "ZnS", "host_structure": "zinc-blende", "dislocation": "30° Shockley partial", "burgers_vector": "1/6⟨112⟩, 2.20 Å long", "line": "⟨110⟩", "glide_plane": "{111}", "core": "S core", "form": "glide set, unreconstructed", "defect": "Zn in place of S", "series": ["Substitutes for S, and its vacancy, at the 30° Shockley partial (S core) in ZnS, by defect", "Zn in place of S at the dislocations of ZnS, by dislocation"], "definition": "The defect's energy in the perfect crystal less that at its best place found at the core, each over the same cell without it, so that a positive value means attraction. The defect is defined by the atoms added and removed, and may take any shape. The main value has the Fermi level at the middle of each method's own gap, and on each side the charge that HSE06 makes stable there, among those found. The cores' own bands keep their filling.", "cell": "A periodic cell of 576 atoms, 15.2 Å long along the line, has two straight dislocations of opposite sign, joined by a ribbon of intrinsic stacking fault. Each lies 18 Å from the nearest other, and the cell was strained to cancel its mean stress, except along the line. The two cores are chemically unlike, and can carry opposite charges, which shifts each one's electrostatic potential. One dislocation takes the defect.", "method": "Plane-wave PAW DFT in our DFT code, at 0 K, with no vibrations or spin–orbit coupling. Every run has a cutoff of 330 eV (the middle of its fade, and below the program's default for many elements) and Gaussian smearing of 0.01 eV. r²SCAN relaxed the structures, at its own lattice. The values in HSE06 and a dielectric-dependent r²SCAN hybrid (18.4% exact exchange, which is 1/ε∞ in r²SCAN) are single points on those. Each supercell's energy follows our DFT code's search for lower electronic states, magnetic ones included. The reference is a perfect supercell of 576 atoms with the same length along the line. Forces are under 0.02 eV/Å, at the k-point (¼, ¼, ¼). Charged cells have Kumagai and Oba's correction, with r²SCAN's static permittivity (a mean of 8.5), and the two cells are aligned by the potential at the atoms farthest from the cores. A charge counts only where our own test finds its carriers bound to the defect, and not spread through the cell or along a core. A carrier that only a hybrid's own relaxation would trap is missed.", "search": "At the core the learned potential PET-MAD made 55 relaxations, from unlike sites and from random leaps. At each charge of the main search another learned potential relaxed 35 starts. DFT relaxed 36 structures: the lowest of those and some sites picked for their strain or bonding, and at other charges its own lowest and some with a bond opened. The perfect crystal was searched likewise, with 20 in DFT.", "known_errors": "This kind of calculation missed its small check against measurements. In Si, r²SCAN binds neutral O 44% and neutral B 90% more strongly than measured, and neutral Au 53% more weakly, though measurements average over sites. A weaker check of sites, mostly against images of nitride alloys, passed with 9 of 10: in eight cases in GaN, AlN and diamond (four from one experiment) r²SCAN puts the solute on the observed side of the core, as its size alone would, and in GaN it picks the dislocation that gathers more Al, but not the one that gathers more Mg. Binding energies in other hosts, and the charge levels, are unchecked. In 15 repeats, a cell with 1.8 times the atoms changed r²SCAN's binding by 0.025 eV (3%) on average, and by up to 0.08 eV (20%) for a charged dopant in GaAs. In 5, a longer line changed it by 0.016 eV (1%) on average. In 29 random cases, two searches from different seeds, one twice as wide and neither with exchanges of atoms, gave main values within 0.05 eV in 25. For a vacancy and an interstitial in SiC they differed by 0.6 and 0.7 eV (19 and 66%). In 6 cases the energy at some charge differed by over 0.1 eV, so the other charges and the levels are less sure. On 67 bindings in 14 semiconductors, r²SCAN in VASP differed by 0.024 eV (2%) on average, and at most by 0.18 eV (43%), for Cu in InP. That leaves out five in which VASP ended in another spin state, and those in which it gave no value. In 58 tests of r²SCAN, PBEsol and RPBE on small cells, these settings gave forces within 0.5% of those at 600 eV with the default cores.", "doubts": ["A charged defect's binding here includes the electrostatic potential of a charged line, which depends on the distance to the other core, and in a real crystal on its screening."], "charge": {"at_the_core": 2, "in_the_perfect_crystal": 2}, "binding_energy_eV": {"r²SCAN": 3.22, "HSE06": 3.38, "dielectric-dependent r²SCAN hybrid": 3.43}, "agreement": "All find attraction. They span 0.21 eV, or 6% of their mean size.", "by_charge": {"+3": {"r²SCAN at the core": "3 S + 2 Zn at 2.34–2.91 Å, 1.0 μB, but not stable while the clean core is neutral, so the core itself may hold these carriers", "r²SCAN in the perfect crystal": "not calculated"}, "+2": {"r²SCAN at the core": "2 S + 3 Zn at 2.37–2.81 Å, 0.0 μB", "r²SCAN in the perfect crystal": "4 Zn at 2.79–2.81 Å, 0.0 μB", "binding_eV": {"r²SCAN": 3.22, "HSE06": 3.38}}, "+1": {"r²SCAN at the core": "2 S + 3 Zn at 2.38–2.54 Å, 1.0 μB", "r²SCAN in the perfect crystal": "4 Zn at 2.45–2.82 Å, 1.0 μB", "binding_eV": {"r²SCAN": 2.48, "HSE06": 2.64}}, "0": {"r²SCAN at the core": "3 Zn + 2 S at 2.34–2.61 Å, 0.0 μB", "r²SCAN in the perfect crystal": "4 Zn at 2.40–2.42 Å, 0.0 μB", "binding_eV": {"r²SCAN": 1.55, "HSE06": 1.66}}, "−1": {"r²SCAN at the core": "changes the other dislocation's bonds, probably by passing carriers to it", "r²SCAN in the perfect crystal": "4 Zn at 2.33–2.43 Å, 1.0 μB"}, "−2": {"r²SCAN at the core": "changes the other dislocation's bonds, probably by passing carriers to it", "r²SCAN in the perfect crystal": "4 Zn at 2.26–2.40 Å, 0.0 μB, and metastable, as freeing carriers to a band gains 0.30 eV"}}, "charge_levels": {"about": "Transitions between the charges that count, in eV above the perfect crystal's valence edge, so with no shallow, hydrogen-like ones. HSE06 has only the charges that r²SCAN makes stable, or nearly so, in or near its gap, at the core or in the crystal. The core's are given only within the window in which the clean core stays neutral, as judged by the clean array's bands and by opening or forming a bond to trap two carriers, with like trials of one.", "r²SCAN": {"crystal's_gap": 2.71, "in_the_perfect_crystal": {"+2/+1": 1.33, "+1/0": 1.53, "0/−1": 2.31}, "window": [0.99, 2.47], "at_the_core": {"+2/+1": 2.06}, "binding_eV_with_the_Fermi_level_at_the_window's_ends": [3.22, 1.39]}, "HSE06": {"crystal's_gap": 3.38, "in_the_perfect_crystal": {"+2/+1": 1.92, "+1/0": 2.07, "0/−1": 2.9}, "window": [1.42, 3.14], "at_the_core": {"+2/+1": 2.66, "+1/0": 3.05}, "binding_eV_with_the_Fermi_level_at_the_window's_ends": [3.38, 1.42]}}, "by_place": {"about": "r²SCAN's binding at each unlike place that it relaxed, with the charge 0 there and in the perfect crystal. It leaves out 9 where the defect didn't hold that charge or the other dislocation changed, which may be lower.", "columns": ["x from the core's middle (Å)", "y", "the clean site's volume (% over the crystal's)", "nearest atoms", "binding (eV)"], "rows": [[0.0, -0.4, 10.1, "3 Zn + 2 S at 2.34–2.61 Å", 1.55], [-2.7, 0.0, -2.0, "3 Zn + 2 S at 2.34–2.82 Å", 1.52], [-9.4, -9.5, 0.1, "4 Zn at 2.39–2.41 Å", 0.08, "between the dislocations"]]}, "structures_in_r²SCAN": {"about": "Of the main states. Atoms are given in Å from the guest, with z along the line, and at the core y normal to {111}. The crystal's nearest neighbours are 2.33 Å apart. A Löwdin charge depends on its basis, and suits only a comparison of the two places.", "clean_core": {"period_ang": 3.81, "in_7.62_ang_of_line": {"rings_of_3_4_5_or_7_atoms": {}, "atoms_without_their_four_usual_neighbours": {"S bonded to 3 Zn": 2}}, "shortest_and_longest_bonds_ang": {"Zn–S": [2.24, 2.51]}, "least_and_greatest_bond_angle_deg": [86, 135]}, "at_the_core": {"ang_from_the_core's_middle": 0.2, "side": "level with its middle", "clean_site's_Voronoi_volume_percent_over_the_crystal's": 10.1, "clean_site's_neighbours": {"Zn": 3}, "electron's_potential_energy_at_the_clean_site_over_the_far_atoms'_eV": 1.51, "nearest_atoms": "2 S + 3 Zn at 2.37–2.81 Å", "ang_off_its_site": 0.79, "host_atoms_that_moved_over_0.3_bonds": 2, "Lowdin_charge_e": 0.75, "moment_added_to_the_cell_muB": 0.0, "charge_correction_eV": 0.38, "atoms": ["Zn 0.00 0.00 0.00", "S 0.50 -0.08 -2.32", "S -2.47 0.00 -0.42", "Zn -0.60 0.67 2.38", "Zn 2.46 0.75 0.73", "Zn 0.55 -2.49 1.17", "Zn -1.62 0.87 -2.40", "Zn 0.52 -2.37 -2.66", "Zn -2.72 -2.29 -0.58", "S 1.64 -3.12 -0.75", "S -1.66 -3.07 1.36", "S -1.04 3.02 2.02", "S 2.23 3.06 0.35", "S 3.68 0.01 -1.13", "S -1.19 3.14 -1.89", "Zn 2.53 0.80 -3.05"]}, "in_the_perfect_crystal": {"nearest_atoms": "4 Zn at 2.79–2.81 Å", "ang_off_its_site": 0.01, "host_atoms_that_moved_over_0.3_bonds": 0, "Lowdin_charge_e": 0.21, "moment_added_to_the_cell_muB": 0.0, "charge_correction_eV": 0.37, "atoms": ["Zn 0.00 0.00 0.00", "Zn 2.63 0.94 0.00", "Zn -1.33 0.94 2.27", "Zn -1.33 0.94 -2.28", "Zn -0.01 -2.81 0.00", "S 3.30 -0.01 1.93", "S 3.30 -0.01 -1.94", "S 0.01 -0.01 3.83", "S 0.01 -0.01 -3.83", "S 1.11 -3.12 1.93", "S 1.11 -3.12 -1.94", "S 2.19 3.15 0.00", "S -1.11 3.15 1.90", "S -2.25 -3.12 0.00", "S -1.11 3.15 -1.90", "S -3.34 -0.01 -1.90", "S -3.34 -0.01 1.90"]}}, "run_times": ["r²SCAN relaxation of the host alone in the dipole's cell, with a search for lower electronic states, in our DFT code (576 atoms): 43 s on one H100.", "a search of a defect's sites and shapes, with the learned potential PET-MAD, 2 runs (576 atoms): 281 to 528 s each on 16 vCPUs (AMD EPYC 9755).", "r²SCAN relaxation of the defect in the dipole's cell, with a search for lower electronic states, in our DFT code, 36 runs (576 atoms): 42 to 489 s each on one H100.", "relaxations with a learned potential, and not DFT, 11 runs (576 atoms): 3 to 16 s each on one shared H100.", "r²SCAN relaxation of the host after the guest has left, in the dipole's cell, with a search for lower electronic states, in our DFT code, 8 runs (576 atoms): 44 to 64 s each on one H100.", "HSE06 single point of the defect in the dipole's cell, with a search for lower electronic states, in our DFT code, 4 runs (576 atoms): 88 to 90 s each on one H100.", "HSE06 single point of the host alone in the dipole's cell, with a search for lower electronic states, in our DFT code (576 atoms): 93 s on one H100.", "r²SCAN relaxation of carriers that the clean core traps, in the dipole's cell, with a search for lower electronic states, in our DFT code, 7 runs (576 atoms): 48 to 412 s each on one H100.", "HSE06 single point of carriers that the clean core traps, in the dipole's cell, with a search for lower electronic states, in our DFT code, 3 runs (576 atoms): 89 to 92 s each on one H100.", "dielectric-dependent r²SCAN hybrid single point of the defect in the dipole's cell, with a search for lower electronic states, in our DFT code (576 atoms): 128 s on one H100.", "dielectric-dependent r²SCAN hybrid single point of the host alone in the dipole's cell, with a search for lower electronic states, in our DFT code (576 atoms): 127 s on one H100.", "r²SCAN relaxation of the host alone in the perfect supercell, with a search for lower electronic states, in our DFT code (576 atoms): 36 s on one H100.", "r²SCAN relaxation of the defect in the perfect supercell, with a search for lower electronic states, in our DFT code, 20 runs (576 atoms): 41 to 105 s each on one H100.", "HSE06 single point of the defect in the perfect supercell, with a search for lower electronic states, in our DFT code, 5 runs (576 atoms): 85 to 92 s each on one H100.", "HSE06 single point of the host alone in the perfect supercell, with a search for lower electronic states, in our DFT code (576 atoms): 92 s on one H100.", "dielectric-dependent r²SCAN hybrid single point of the defect in the perfect supercell, with a search for lower electronic states, in our DFT code (576 atoms): 121 s on one H100.", "dielectric-dependent r²SCAN hybrid single point of the host alone in the perfect supercell, with a search for lower electronic states, in our DFT code (576 atoms): 130 s on one H100."]}